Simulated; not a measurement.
{"material": "amorphous Ga₂O₃ on monolayer WSe₂", "family": "amorphous insulators on monolayer channels", "design": {"channel": "WSe2", "host": "Ga", "guest": null, "share": 0.5, "nitrogen": 0}, "what": "one periodic stack of amorphous Ga₂O₃ and monolayer WSe₂, with two interfaces", "formula": "Ga58W12H8O91Se24", "method": "A stack is periodic, with one perfect trigonal prismatic sheet of 12 formula units between the two faces of a film of the insulator. The film was melted and quenched alone by the learned potential PET-MAD, with every mass set to 25 u, and four hydrogens on each face, which extra anions balance (two H₂O in an oxide). Restraints kept it within 21 Å, the anions apart, and each hydrogen on an anion near its face. That potential, with D3's dispersion, laid the sheet on the film and set the stack's height. Then r²SCAN+rVV10 relaxed its atoms for up to about eight steps at Γ, and r²SCAN at one other k-point lined up the sheet and the film's middle by the potentials at their atoms. The insulator's edges are medians over 6 cells of the glass alone, which PET-MAD quenched and r²SCAN relaxed. They are from PBE0 with 1/ε∞ of exact exchange, in one snapshot of PET-MAD's zero-point and 300 K vibrations. The sheet is cut from the 2H crystal, as r²SCAN+rVV10 relaxes that. Its edges are the free sheet's in HSE06, each moved as spin–orbit coupling moves r²SCAN's. The code is our DFT code, but for the crystal, the spin–orbit shifts and the glass's ε∞, which are VASP's.", "check_against_measurements": {"summary": "This method failed its check, against 20 barriers for holes by photoemission on MoS₂ and WS₂ of one or more layers. A change of insulator was 1.31 eV off (root mean square), where 0.5 was allowed and predicting no change gives 1.28. The values were 1.0 eV off, and the worst, one each of TiO₂ and ZnO, 2.5 eV. Three changes of channel on silica were 0.95 eV off, against 0.57. Six conduction edges by internal photoemission were from 0.4 eV too low to 1.4 eV too high. These figures are from before hydrogen was tethered to the anions in the melt. The channel's gap, which the barrier for electrons subtracts, is unchecked, as are the density, the permittivity and the bonds.", "properties": {}}, "caveats": ["The barriers rest on the dipoles of the film's faces, which the potential and the assumed amount of hydrogen set, and the standard errors leave that out. The potential feels no long-range field, and nothing keeps a film unpolarised. So a stack's barriers are for the film's middle, between faces whose own can differ by 2 eV. An insulator that is grown on a sheet may meet it quite differently, and its screening of the sheet's gap isn't included.", "A stack has a gap if r²SCAN gives it over 0.3 eV at its one k-point. The others are averaged in, and the mean is unsound if they are the majority.", "By our own rule, a cell is partly crystallised if its cations' strongest Bragg peak is over half a perfect crystal's. Glassy ones have 0.15 to 0.4 of it, and some lie between.", "The hybrid's gaps of these glasses can miss those of real films by about 2 eV either way. Silica's is 9.9 eV against a measured 8.9 (Afanas'ev and Stesmans, 2000).", "The quick quench leaves defects in some films, such as molecules of water, or silicon with under four anions."], "this_stack": {"electron_barrier_ev": -1.629, "hole_barrier_ev": 4.552, "r2scan_gap_at_one_k_point_ev": 0.365}, "mean_of_all_stacks": {"electron_barrier_ev": -0.771, "hole_barrier_ev": 3.694, "percent_with_a_gap": 100.0}, "partly_crystallised": false, "strongest_bragg_peak_of_the_cations": 0.182, "closest_pair_across_without_hydrogen": {"atoms": "Se–O", "angstrom": 2.88}, "hydrogens_on_no_anion": 0, "oxygens_with_two_or_more_hydrogens": 1, "quench_ps": 15.0, "structure_from_learned_potential": {"lattice_angstrom": [[11.424, 0.0, 0.0], [-5.712, 9.894, 0.0], [0.0, 0.0, 27.389]], "sites_fractional": [["W", 0.1572, 0.6608, 0.06], ["Se", 0.8241, 0.3277, 0.999], ["Se", 0.8237, 0.3279, 0.1203], ["W", 0.3242, 0.9941, 0.0601], ["Se", 0.9905, 0.661, 0.9992], ["Se", 0.9895, 0.6602, 0.12], ["W", 0.157, 0.1611, 0.0601], ["Se", 0.8238, 0.8276, 0.999], ["Se", 0.824, 0.8282, 0.1209], ["W", 0.3244, 0.4945, 0.0602], ["Se", 0.9915, 0.1619, 0.9991], ["Se", 0.99, 0.161, 0.1205], ["W", 0.4922, 0.8277, 0.0592], ["Se", 0.1578, 0.4947, 0.9997], ["Se", 0.1573, 0.4948, 0.1207], ["W", 0.4921, 0.3277, 0.0608], ["Se", 0.1575, 0.9945, 0.9994], ["Se", 0.1568, 0.9947, 0.1201], ["W", 0.6576, 0.6613, 0.06], ["Se", 0.3259, 0.3269, 0.0007], ["Se", 0.3239, 0.3277, 0.121], ["W", 0.8237, 0.9942, 0.0597], ["Se", 0.4905, 0.6596, 0.9988], ["Se", 0.4913, 0.6619, 0.1208], ["W", 0.6572, 0.1607, 0.0598], ["Se", 0.324, 0.8274, 0.999], ["Se", 0.3257, 0.8274, 0.1197], ["W", 0.8228, 0.4941, 0.0596], ["Se", 0.4902, 0.161, 0.9997], ["Se", 0.4907, 0.1598, 0.1211], ["W", 0.9896, 0.8276, 0.0599], ["Se", 0.6562, 0.4935, 0.9991], ["Se", 0.6584, 0.4956, 0.1211], ["W", 0.9909, 0.3282, 0.0598], ["Se", 0.658, 0.995, 0.9985], ["Se", 0.6573, 0.9941, 0.1205], ["O", 0.178, 0.2119, 0.8277], ["Ga", 0.4007, 0.7181, 0.6149], ["Ga", 0.2601, 0.9664, 0.3335], ["Ga", 0.8511, 0.8586, 0.7811], ["Ga", 0.6036, 0.8245, 0.3412], ["Ga", 0.9245, 0.965, 0.6894], ["O", 0.2745, 0.8584, 0.7346], ["Ga", 0.8697, 0.3726, 0.4473], ["O", 0.024, 0.744, 0.6804], ["Ga", 0.5146, 0.086, 0.5365], ["O", 0.8555, 0.6746, 0.2459], ["O", 0.9284, 0.0553, 0.4167], ["Ga", 0.3304, 0.4198, 0.5898], ["Ga", 0.0778, 0.4947, 0.6127], ["O", 0.1511, 0.5857, 0.5547], ["Ga", 0.2351, 0.0256, 0.6064], ["O", 0.7851, 0.457, 0.4159], ["Ga", 0.6027, 0.2312, 0.8303], ["O", 0.4506, 0.1114, 0.7973], ["O", 0.7728, 0.13, 0.6621], ["O", 0.3497, 0.7437, 0.4147], ["O", 0.6023, 0.5075, 0.4662], ["O", 0.8243, 0.479, 0.5064], ["O", 0.7898, 0.503, 0.7208], ["Ga", 0.8022, 0.7835, 0.2729], ["Ga", 0.578, 0.8717, 0.5273], ["Ga", 0.9656, 0.7499, 0.6153], ["O", 0.0481, 0.4706, 0.4625], ["O", 0.3942, 0.8302, 0.5687], ["O", 0.3988, 0.4881, 0.8267], ["O", 0.5126, 0.3189, 0.6743], ["Ga", 0.2185, 0.7663, 0.5463], ["O", 0.5598, 0.5513, 0.7358], ["O", 0.938, 0.2831, 0.7619], ["O", 0.1433, 0.8479, 0.5863], ["O", 0.1853, 0.0813, 0.3312], ["O", 0.4045, 0.672, 0.7393], ["Ga", 0.9737, 0.2087, 0.3726], ["O", 0.8212, 0.9901, 0.8116], ["O", 0.979, 0.9372, 0.2503], ["Ga", 0.2213, 0.7816, 0.427], ["Ga", 0.525, 0.3812, 0.517], ["Ga", 0.5133, 0.4572, 0.4063], ["O", 0.7033, 0.1317, 0.8319], ["O", 0.8958, 0.8294, 0.3426], ["O", 0.5036, 0.0612, 0.6817], ["Ga", 0.2029, 0.3903, 0.8515], ["O", 0.1198, 0.818, 0.3036], ["Ga", 0.3959, 0.6439, 0.8072], ["Ga", 0.8701, 0.9198, 0.5704], ["O", 0.0715, 0.2502, 0.4981], ["O", 0.2384, 0.638, 0.6507], ["O", 0.7571, 0.8616, 0.7217], ["Ga", 0.7969, 0.1814, 0.5922], ["O", 0.6744, 0.6451, 0.6545], ["O", 0.8866, 0.7685, 0.4488], ["O", 0.8457, 0.7327, 0.5656], ["O", 0.1484, 0.3775, 0.5867], ["Ga", 0.5591, 0.0912, 0.3458], ["Ga", 0.0821, 0.1986, 0.6157], ["O", 0.8128, 0.7018, 0.8059], ["O", 0.552, 0.1438, 0.4091], ["O", 0.3513, 0.3495, 0.531], ["O", 0.3906, 0.2671, 0.4062], ["O", 0.3537, 0.3961, 0.3174], ["Ga", 0.9025, 0.1053, 0.4806], ["O", 0.0169, 0.9415, 0.7429], ["Ga", 0.6343, 0.95, 0.8127], ["O", 0.1617, 0.1191, 0.5776], ["O", 0.3251, 0.2751, 0.7555], ["Ga", 0.4434, 0.0113, 0.7475], ["O", 0.6727, 0.2658, 0.3182], ["O", 0.6819, 0.8272, 0.5726], ["O", 0.6273, 0.4742, 0.5707], ["Ga", 0.2556, 0.6825, 0.7177], ["O", 0.49, 0.6992, 0.5029], ["O", 0.9568, 0.9142, 0.6309], ["O", 0.599, 0.2632, 0.8945], ["O", 0.5399, 0.8137, 0.6605], ["Ga", 0.7298, 0.4312, 0.3509], ["O", 0.9659, 0.9786, 0.5107], ["O", 0.6329, 0.7586, 0.4002], ["O", 0.9208, 0.3559, 0.5664], ["O", 0.9111, 0.3302, 0.3807], ["O", 0.6097, 0.489, 0.3506], ["Ga", 0.5829, 0.7075, 0.7024], ["Ga", 0.0562, 0.8962, 0.4824], ["O", 0.6802, 0.8303, 0.2833], ["Ga", 0.5405, 0.1979, 0.6389], ["O", 0.4284, 0.687, 0.327], ["O", 0.8807, 0.4667, 0.8199], ["Ga", 0.4592, 0.687, 0.4395], ["Ga", 0.9747, 0.7216, 0.3457], ["O", 0.1539, 0.802, 0.4884], ["Ga", 0.926, 0.2471, 0.6982], ["O", 0.6422, 0.0487, 0.5626], ["Ga", 0.1887, 0.1874, 0.5134], ["Ga", 0.7994, 0.8693, 0.4271], ["O", 0.5785, 0.963, 0.7502], ["O", 0.3946, 0.5211, 0.4092], ["O", 0.6339, 0.99, 0.3704], ["Ga", 0.7968, 0.4473, 0.5717], ["O", 0.9796, 0.4084, 0.6678], ["O", 0.9116, 0.1062, 0.5828], ["Ga", 0.883, 0.1785, 0.8189], ["O", 0.4151, 0.1043, 0.589], ["Ga", 0.0049, 0.0107, 0.3116], ["O", 0.256, 0.4081, 0.9144], ["O", 0.209, 0.5441, 0.8198], ["Ga", 0.0277, 0.4632, 0.799], ["O", 0.6934, 0.2799, 0.603], ["O", 0.0604, 0.6736, 0.394], ["Ga", 0.6174, 0.9865, 0.684], ["Ga", 0.0687, 0.4099, 0.5203], ["O", 0.6125, 0.3927, 0.8022], ["O", 0.7235, 0.9463, 0.475], ["O", 0.1665, 0.5342, 0.3265], ["O", 0.0816, 0.5816, 0.7417], ["Ga", 0.472, 0.4198, 0.7846], ["Ga", 0.6433, 0.4958, 0.69], ["Ga", 0.389, 0.1202, 0.4387], ["O", 0.9366, 0.1191, 0.3162], ["Ga", 0.6532, 0.6515, 0.5862], ["Ga", 0.139, 0.895, 0.7148], ["Ga", 0.2636, 0.2466, 0.3599], ["O", 0.5146, 0.7944, 0.8393], ["O", 0.2706, 0.3104, 0.6446], ["Ga", 0.0345, 0.8077, 0.242], ["O", 0.4181, 0.0114, 0.3058], ["Ga", 0.7895, 0.5373, 0.7918], ["O", 0.494, 0.9668, 0.4859], ["Ga", 0.3259, 0.2407, 0.6924], ["O", 0.0158, 0.1536, 0.681], ["O", 0.1676, 0.8284, 0.2018], ["O", 0.1577, 0.3122, 0.3805], ["O", 0.455, 0.5928, 0.6002], ["O", 0.0143, 0.3205, 0.851], ["Ga", 0.2923, 0.5043, 0.3527], ["Ga", 0.6335, 0.0477, 0.4391], ["Ga", 0.9548, 0.5554, 0.6921], ["O", 0.4983, 0.2135, 0.4976], ["O", 0.2399, 0.0529, 0.6748], ["O", 0.2715, 0.9553, 0.4018], ["O", 0.2157, 0.07, 0.4753], ["Ga", 0.0247, 0.509, 0.3599], ["O", 0.9237, 0.5648, 0.6177], ["O", 0.7946, 0.1933, 0.4673], ["O", 0.8979, 0.5417, 0.3246], ["Ga", 0.7913, 0.5799, 0.4631], ["H", 0.3659, 0.7177, 0.3189], ["H", 0.4524, 0.4367, 0.3162], ["H", 0.2445, 0.8477, 0.2219], ["H", 0.7378, 0.2747, 0.294], ["H", 0.2161, 0.1768, 0.851], ["H", 0.353, 0.4638, 0.9134], ["H", 0.661, 0.242, 0.9105], ["H", 0.231, 0.225, 0.7949]]}, "structure_after_r2scan": {"lattice_angstrom": [[11.424, 0.0, 0.0], [-5.712, 9.894, 0.0], [0.0, 0.0, 27.389]], "sites_fractional": [["W", 0.1478, 0.6247, 0.0646], ["Se", 0.8144, 0.2914, 0.0033], ["Se", 0.8147, 0.2915, 0.1254], ["W", 0.3144, 0.9575, 0.0647], ["Se", 0.981, 0.6249, 0.0036], ["Se", 0.98, 0.6231, 0.1252], ["W", 0.1477, 0.1253, 0.0644], ["Se", 0.8145, 0.7912, 0.0039], ["Se", 0.8138, 0.7921, 0.1258], ["W", 0.314, 0.4578, 0.0645], ["Se", 0.9817, 0.1256, 0.0032], ["Se", 0.9814, 0.1255, 0.1256], ["W", 0.4824, 0.7915, 0.0638], ["Se", 0.1479, 0.4587, 0.0035], ["Se", 0.1477, 0.4582, 0.1257], ["W", 0.4823, 0.2917, 0.0653], ["Se", 0.1476, 0.9578, 0.0037], ["Se", 0.1483, 0.9597, 0.1251], ["W", 0.6475, 0.6242, 0.0648], ["Se", 0.3164, 0.2911, 0.0044], ["Se", 0.3143, 0.2915, 0.1258], ["W", 0.8149, 0.959, 0.0645], ["Se", 0.481, 0.6234, 0.0032], ["Se", 0.4808, 0.625, 0.1253], ["W", 0.6481, 0.1245, 0.0646], ["Se", 0.3143, 0.7912, 0.0033], ["Se", 0.3167, 0.791, 0.1247], ["W", 0.8137, 0.4578, 0.0644], ["Se", 0.4809, 0.1247, 0.0042], ["Se", 0.4814, 0.1238, 0.1259], ["W", 0.9812, 0.7913, 0.0649], ["Se", 0.6471, 0.4577, 0.0036], ["Se", 0.6487, 0.4586, 0.1261], ["W", 0.9817, 0.292, 0.0644], ["Se", 0.6488, 0.959, 0.0031], ["Se", 0.6477, 0.9576, 0.1253], ["O", 0.1517, 0.2161, 0.8182], ["Ga", 0.3969, 0.7225, 0.615], ["Ga", 0.2762, 0.9862, 0.3316], ["Ga", 0.8458, 0.8702, 0.7798], ["Ga", 0.6147, 0.8436, 0.3401], ["Ga", 0.922, 0.9727, 0.6878], ["O", 0.2706, 0.864, 0.7328], ["Ga", 0.8768, 0.3808, 0.4442], ["O", 0.0223, 0.7492, 0.6798], ["Ga", 0.5144, 0.107, 0.5353], ["O", 0.8502, 0.677, 0.2464], ["O", 0.9269, 0.0632, 0.4156], ["Ga", 0.3278, 0.4267, 0.589], ["Ga", 0.0724, 0.5008, 0.6114], ["O", 0.1447, 0.5915, 0.5536], ["Ga", 0.2289, 0.0321, 0.6051], ["O", 0.7994, 0.4726, 0.4142], ["Ga", 0.588, 0.2328, 0.8297], ["O", 0.4417, 0.1182, 0.7931], ["O", 0.7679, 0.1392, 0.6601], ["O", 0.3855, 0.7724, 0.4165], ["O", 0.6144, 0.5255, 0.4642], ["O", 0.8335, 0.4925, 0.5066], ["O", 0.7874, 0.5097, 0.7208], ["Ga", 0.8025, 0.8, 0.258], ["Ga", 0.5824, 0.8746, 0.5307], ["Ga", 0.9661, 0.7548, 0.6147], ["O", 0.0534, 0.4761, 0.4614], ["O", 0.3969, 0.8304, 0.5655], ["O", 0.3919, 0.4911, 0.8262], ["O", 0.5113, 0.3264, 0.6729], ["Ga", 0.2201, 0.7732, 0.5452], ["O", 0.5539, 0.5558, 0.7348], ["O", 0.9236, 0.2916, 0.7606], ["O", 0.1432, 0.8533, 0.5856], ["O", 0.1992, 0.0981, 0.3281], ["O", 0.4, 0.6764, 0.7388], ["Ga", 0.9905, 0.2223, 0.3728], ["O", 0.8166, 0.0016, 0.8101], ["O", 0.9878, 0.9388, 0.2491], ["Ga", 0.2533, 0.8076, 0.4282], ["Ga", 0.5263, 0.4031, 0.5154], ["Ga", 0.5257, 0.463, 0.4047], ["O", 0.6939, 0.1395, 0.8309], ["O", 0.9296, 0.8599, 0.3513], ["O", 0.5003, 0.0654, 0.6789], ["Ga", 0.1953, 0.3938, 0.8513], ["O", 0.1306, 0.8354, 0.3049], ["Ga", 0.3913, 0.6479, 0.8071], ["Ga", 0.874, 0.9263, 0.5695], ["O", 0.0607, 0.2478, 0.4976], ["O", 0.2346, 0.6453, 0.6498], ["O", 0.7532, 0.8731, 0.7197], ["Ga", 0.7904, 0.1837, 0.5899], ["O", 0.6748, 0.6543, 0.6552], ["O", 0.9062, 0.7754, 0.4451], ["O", 0.8456, 0.7395, 0.5659], ["O", 0.1455, 0.3841, 0.5855], ["Ga", 0.5772, 0.1159, 0.3428], ["Ga", 0.0784, 0.2045, 0.6139], ["O", 0.7975, 0.7092, 0.8028], ["O", 0.5713, 0.1694, 0.4058], ["O", 0.3489, 0.3621, 0.529], ["O", 0.4004, 0.2759, 0.4077], ["O", 0.3639, 0.4048, 0.3177], ["Ga", 0.8884, 0.0992, 0.4789], ["O", 0.0116, 0.9467, 0.7416], ["Ga", 0.6296, 0.9588, 0.8119], ["O", 0.1559, 0.1243, 0.5745], ["O", 0.3221, 0.2836, 0.7537], ["Ga", 0.439, 0.0177, 0.7445], ["O", 0.7125, 0.2852, 0.3169], ["O", 0.6859, 0.8375, 0.5754], ["O", 0.6266, 0.4857, 0.5703], ["Ga", 0.2527, 0.6888, 0.717], ["O", 0.4998, 0.7042, 0.504], ["O", 0.9615, 0.9233, 0.6302], ["O", 0.5687, 0.2628, 0.8923], ["O", 0.5356, 0.8194, 0.6601], ["Ga", 0.7487, 0.4485, 0.3478], ["O", 0.9562, 0.9761, 0.5079], ["O", 0.6579, 0.7799, 0.3971], ["O", 0.9165, 0.359, 0.566], ["O", 0.9278, 0.3449, 0.3775], ["O", 0.6203, 0.4942, 0.3485], ["Ga", 0.5793, 0.7136, 0.7021], ["Ga", 0.0643, 0.9068, 0.4819], ["O", 0.71, 0.865, 0.2848], ["Ga", 0.5363, 0.2041, 0.6373], ["O", 0.4481, 0.6969, 0.3229], ["O", 0.8882, 0.4943, 0.8213], ["Ga", 0.4917, 0.7074, 0.4393], ["Ga", 0.0006, 0.7434, 0.3521], ["O", 0.1666, 0.8163, 0.4874], ["Ga", 0.921, 0.2539, 0.6974], ["O", 0.6337, 0.0543, 0.5587], ["Ga", 0.1889, 0.1982, 0.5106], ["Ga", 0.8413, 0.8755, 0.4071], ["O", 0.5754, 0.972, 0.7489], ["O", 0.4182, 0.5412, 0.4077], ["O", 0.6386, 0.0039, 0.3679], ["Ga", 0.7942, 0.4528, 0.5704], ["O", 0.9776, 0.4157, 0.6671], ["O", 0.9061, 0.1092, 0.5824], ["Ga", 0.8749, 0.1897, 0.8179], ["O", 0.4089, 0.1116, 0.588], ["Ga", 0.0187, 0.0231, 0.3082], ["O", 0.2356, 0.3643, 0.9114], ["O", 0.2066, 0.5526, 0.8215], ["Ga", 0.0255, 0.4751, 0.8003], ["O", 0.6845, 0.2822, 0.5986], ["O", 0.0921, 0.6916, 0.3953], ["Ga", 0.6162, 0.9927, 0.6832], ["Ga", 0.0639, 0.4109, 0.5198], ["O", 0.6095, 0.3988, 0.8012], ["O", 0.6985, 0.9593, 0.4757], ["O", 0.1856, 0.5481, 0.3269], ["O", 0.0802, 0.5873, 0.7415], ["Ga", 0.4678, 0.4252, 0.7845], ["Ga", 0.6414, 0.503, 0.69], ["Ga", 0.4072, 0.1275, 0.4406], ["O", 0.9573, 0.1364, 0.3154], ["Ga", 0.6537, 0.6601, 0.5872], ["Ga", 0.1356, 0.9018, 0.7139], ["Ga", 0.2752, 0.2564, 0.3612], ["O", 0.5114, 0.8011, 0.837], ["O", 0.2669, 0.3122, 0.6424], ["Ga", 0.0342, 0.7975, 0.244], ["O", 0.4354, 0.044, 0.303], ["Ga", 0.7848, 0.5474, 0.792], ["O", 0.4632, 0.0041, 0.4783], ["Ga", 0.3248, 0.2472, 0.6911], ["O", 0.0108, 0.1609, 0.6795], ["O", 0.1535, 0.7855, 0.2057], ["O", 0.173, 0.3254, 0.3831], ["O", 0.4533, 0.5985, 0.6014], ["O", 0.0069, 0.3332, 0.8493], ["Ga", 0.3113, 0.5186, 0.3528], ["Ga", 0.6294, 0.0575, 0.4388], ["Ga", 0.9523, 0.5607, 0.6924], ["O", 0.511, 0.2426, 0.4979], ["O", 0.2361, 0.0591, 0.6737], ["O", 0.286, 0.9713, 0.3993], ["O", 0.218, 0.0797, 0.4745], ["Ga", 0.0465, 0.5279, 0.361], ["O", 0.9186, 0.5684, 0.6174], ["O", 0.7973, 0.2047, 0.4647], ["O", 0.9215, 0.5677, 0.3269], ["Ga", 0.8017, 0.5904, 0.4626], ["H", 0.3858, 0.7202, 0.3079], ["H", 0.4615, 0.4435, 0.3134], ["H", 0.2422, 0.8343, 0.2206], ["H", 0.7992, 0.2883, 0.3193], ["H", 0.1679, 0.1638, 0.8423], ["H", 0.3316, 0.3987, 0.9129], ["H", 0.5927, 0.2111, 0.9136], ["H", 0.2165, 0.2324, 0.7887]]}, "definitions": "The barrier for holes is the channel's valence edge less the insulator's, and that for electrons is the insulator's conduction edge less the channel's. By our own rule, the glass's valence edge passes over one filled level for every 20 anions, which in oxides usually puts it 0.2 to 0.7 eV under the highest, and with nitrogen can put it further. Its conduction edge passes over up to as many empty levels that are spread over fewer than ten atoms.", "run_times": ["r²SCAN and HSE06 on the channel in our DFT code, 2 runs (3 to 12 atoms): 24 to 45 s each on 16 vCPUs (AMD EPYC, Intel Xeon).", "melt, quench and vibrations of the glass with PET-MAD, 6 runs (125 atoms): 2,142 to 2,286 s each on 4 vCPUs (AMD EPYC).", "r²SCAN relaxation of the glass in our DFT code, 6 runs (125 atoms): 135 to 645 s each on 16 vCPUs (AMD EPYC, Intel Xeon).", "levels of the glass in our DFT code, once with HSE06 and twice with dielectric-dependent PBE0, 6 runs (125 atoms): 434 to 827 s each on 16 vCPUs (AMD EPYC).", "melt and quench of the film with PET-MAD, 16 runs (157 atoms): 2,646 to 3,785 s each on 4 vCPUs (AMD EPYC).", "relaxation of the sheet on the film with PET-MAD and D3, 16 runs (193 atoms): 417 to 870 s each on 4 vCPUs (AMD EPYC).", "r²SCAN+rVV10 relaxation of the stack in our DFT code, 15 runs (193 atoms): 83 to 254 s each on 16 vCPUs (AMD EPYC, Intel Xeon).", "r²SCAN+rVV10 relaxation of the stack in our DFT code, with no result as it stopped with an error, 2 runs: 199 to 214 s each on 16 vCPUs (AMD EPYC)."]}